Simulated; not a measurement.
{"about": "The threshold displacement energy is the least kinetic energy that one atom of a crystal has to be given for a defect to be left behind. It decides which ions and electrons damage the crystal in plasma etching, ion implantation and electron microscopy, and it depends strongly on the direction of the kick. This record gathers one atom's thresholds in all the directions that were calculated, each of which has a record of its own. Simulators of implantation and radiation damage take the mean over directions. The damage may be among any of the crystal's elements, and not only the struck one.", "case": "O, bonded to 2 Ga and 2 Zn, in InGaZnO4 (layered, Ga/Zn-ordered structure)", "method": "Born–Oppenheimer molecular dynamics in r²SCAN, in VASP (plane waves to 400 eV, the PAW files In_d_GW, Ga_d_GW, Zn_GW, O_GW_new, the Γ point alone, no spin, and Gaussian smearing of 0.1 eV), in a cell of 182 atoms at the lattice constants of r²SCAN. One atom of the relaxed crystal is given the kick, and our own velocity Verlet integrator moves the atoms on VASP's forces. Friction on the half of the atoms that lie farthest from the kick stands in for the rest of the crystal. A trajectory ends once every atom is back on a site of its own element, though not necessarily its first one, or once the damage has stopped changing. What is left is then relaxed, and counts as damage if an atom is still out of place and the cell lies over 0.5 eV above the perfect one. The kick is raised in strides of 20%, or more while no atom gets far, and the first stride that leaves damage is halved. Where an atom first went over 1.8 bonds and came back, at under two thirds of the threshold, the kicks 9.5% on either side are tried too. This ordered crystal stands in for the films in chips, which are mostly amorphous.", "limits": "The nuclei are classical and start at rest, with no thermal or zero-point motion, which would blur the threshold. The electrons stay in their lowest state without spin, so excited states and doping play no part. The cell as a whole is neutral, though a vacancy and an interstitial in it can take opposite charges. Damage counts as lasting if it's still there at the end, however small the barrier to its healing, so much of it may not survive at room temperature. A stronger kick doesn't always leave more damage, and a narrow window of damage can be missed between the kicks that were tried, or below them.", "tests_of_the_method": "The cell's size, the friction and the rules for ending a trajectory were tested without DFT, on 180 thresholds in eight classical models of Si, diamond, SiC, GaN, CdTe, quartz and MgO, against longer runs in cells of about 4,000 atoms with no friction, and with the damage relaxed in both. Of the thresholds for any damage, 60% were the same and 86% within 20%, but 8% differed by over a factor of 1.5, and those for a vacancy and an interstitial did about as well. In the same models a search in steps of 9.5% found a lower window of damage in a tenth of the cases, a median 30% lower. The PAW files' errors at short range are from two free atoms' energy in r²SCAN, in VASP at 400 eV, less that with all electrons, in PySCF. Of 24 relaxed vacancy–interstitial pairs that were drawn at random (in Al2O3, AlN, GaAs, Ge, MgO, Si3N4, SiC, SiGe, SiO2), and run for 0.5 ps at about 250 K, 24 lasted. ", "lab_check": "In oxides this method missed its check against measurements. It sets r²SCAN's least threshold for a vacancy and an interstitial, over 10 to 16 directions, against one study's least threshold for each atom, as measured by irradiation with electrons: Al in Al2O3, 16.4 against 18 eV (−9%, Radiation Effects 74, 181 (1983)); O in Al2O3, 21.6 against 76 eV (−72%, Radiation Effects 74, 181 (1983)); O in MgO, 19.7 against 49 eV (−60%, J. Chem. Phys. 90, 807 (1989)). Other measurements for O in Al2O3 run from 40 to 90 eV. The median error is 60%, against a pass mark of 25%. Of the 3 pairs whose measured values differ by a factor of 1.5 or more, 3 are in the right order, against a mark of 80%, and the error in their log ratios is 81% of those ratios' size, against a mark of 50%. That is 3 of the 6 atoms that were planned, and the rest were left out for their cost and their little use in chips. Our damage may be among any element and has to last only a picosecond or less, whereas a measurement is put down to one element, and sees only defects that last far longer. The cause of the miss isn't known. These lowest pairs were each run for 0.5 ps at about 280 K and at 890 K. That of O in Al2O3 healed in one of its two runs, but the next lowest, at 23.7 eV, lasted, as did the other two.", "crystal_in_r²SCAN": {"name": "InGaZnO4 (layered, Ga/Zn-ordered structure)", "axes_in_which_directions_are_indexed_Å": {"a": [5.763, 0.0, 0.001], "b": [0.0, 3.3, 0.0], "c": [0.002, 0.0, 8.599]}, "volume_per_atom_Å³": 11.68, "masses_Da": {"In": 114.82, "Ga": 69.72, "Zn": 65.38, "O": 16.0}, "shortest_distance_between_the_supercell's_images_Å": 13.2, "the_struck_atom's_bonds_Å": {"Ga": [1.88, 2.16], "Zn": [1.97, 1.98]}, "the_struck_atom's_Bader_charge": -1.29, "mean_Bader_charges": {"In": 1.94, "Ga": 1.92, "Zn": 1.32, "O": -1.29}}, "threshold_in_r²SCAN_for_any_lasting_damage": {"least_found": {"eV": 13.7, "direction": "random direction 2, along [0.54 1 0.46], 52° from pointing at a bonded neighbour"}, "mean_over_random_directions": {"eV": 16.5, "standard_error_eV": 1.5, "standard_error_as_percent": 9, "directions": 6}}, "threshold_in_r²SCAN_for_a_vacancy_and_an_interstitial": {"least_found": {"eV": 13.7, "direction": "random direction 2, along [0.54 1 0.46], 52° from pointing at a bonded neighbour"}, "mean_over_random_directions": {"eV": 16.5, "standard_error_eV": 1.5, "standard_error_as_percent": 9, "directions": 6}}, "by_direction_in_r²SCAN": [{"direction": "about 3° off [1 0 0], 12° from pointing at a bonded neighbour", "unit_vector": [0.999, -0.022, -0.047], "for_any_lasting_damage_eV": 44.8, "for_a_vacancy_and_an_interstitial_eV": 44.8, "doubts": ["Some of these results are doubtful; see the notes after them."], "notes_on_the_results": {"doubts": ["At 42.8 eV the total energy drifted by -2.0 eV, or 5% of the kick.", "At 46.9 eV the damage is inferred and wasn't seen, since its chain of replacements ran right across the periodic cell into the image of its own vacancy.", "At 46.9 eV the total energy drifted by -3.2 eV, or 7% of the kick.", "At 46.9 eV that chain is one of cations, and the vacancy that is inferred is one of Ga. Every O atom ends on its own site, and three cations are left on another element's site."]}}, {"direction": "about 3° off [0 1 0], 33° from pointing at a bonded neighbour", "unit_vector": [-0.027, 0.999, -0.045], "for_any_lasting_damage_eV": 16.4, "for_a_vacancy_and_an_interstitial_eV": 16.4, "doubts": ["Some of these results are doubtful; see the notes after them."], "notes_on_the_results": {"doubts": ["At 17.2 eV the total energy drifted by -0.9 eV, or 5% of the kick.", "On four k-points, r²SCAN's highest potential energy after the kick of 17.2 eV moves by +1.3 eV (10%), so the thresholds may depend on the k-points and the cell's size. "]}}, {"direction": "about 3° off [0 0 1], 77° from pointing at a bonded neighbour", "unit_vector": [-0.05, -0.014, 0.999], "for_any_lasting_damage_eV": 34.2, "for_a_vacancy_and_an_interstitial_eV": 34.2, "doubts": ["Some of these results are doubtful; see the notes after them."], "notes_on_the_results": {"doubts": ["At 35.7 eV the total energy drifted by -1.8 eV, or 5% of the kick."]}}, {"direction": "about 3° off [−1 0 0], 58° from pointing at a bonded neighbour", "unit_vector": [-0.999, 0.032, -0.041], "for_any_lasting_damage_eV": 34.2, "for_a_vacancy_and_an_interstitial_eV": 34.2, "note": "In this direction the damage was watched three times as long as in others, since that of one kick had healed, or seemed to change, after the usual time."}, {"direction": "about 3° off the line of one of its bonds, towards that neighbour, 3° from pointing at a bonded neighbour", "unit_vector": [0.989, 0.048, 0.143], "for_any_lasting_damage_eV": 34.2, "for_a_vacancy_and_an_interstitial_eV": 34.2, "doubts": ["Some of these results are doubtful; see the notes after them."], "notes_on_the_results": {"doubts": ["At 32.6 eV the total energy drifted by -1.1 eV, or 3% of the kick.", "At 35.7 eV the total energy drifted by -2.1 eV, or 6% of the kick."]}}, {"direction": "about 3° off the line of one of its bonds, away from that neighbour, 62° from pointing at a bonded neighbour", "unit_vector": [-0.977, -0.004, -0.214], "for_any_lasting_damage_eV": 15.0, "for_a_vacancy_and_an_interstitial_eV": 15.0, "doubts": ["Some of these results are doubtful; see the notes after them."], "notes_on_the_results": {"doubts": ["At 15.7 eV the total energy drifted by -0.9 eV, or 6% of the kick.", "On four k-points, r²SCAN's highest potential energy after the kick of 15.7 eV moves by +1.1 eV (10%), so the thresholds may depend on the k-points and the cell's size. "]}}, {"direction": "random direction 1, along [0.73 1 0.09], 38° from pointing at a bonded neighbour", "unit_vector": [0.78, 0.61, 0.137], "for_any_lasting_damage_eV": 15.0, "for_a_vacancy_and_an_interstitial_eV": 15.0, "doubts": ["Some of these results are doubtful; see the notes after them."], "notes_on_the_results": {"doubts": ["At 15.7 eV the total energy drifted by -1.0 eV, or 6% of the kick.", "On four k-points, r²SCAN's highest potential energy after the kick of 15.7 eV moves by +1.1 eV (9%), so the thresholds may depend on the k-points and the cell's size. "]}}, {"direction": "random direction 2, along [0.54 1 0.46], 52° from pointing at a bonded neighbour", "unit_vector": [0.516, 0.551, 0.655], "for_any_lasting_damage_eV": 13.7, "for_a_vacancy_and_an_interstitial_eV": 13.7, "doubts": ["Some of these results are doubtful; see the notes after them."], "notes_on_the_results": {"doubts": ["At 14.3 eV the total energy drifted by -0.8 eV, or 5% of the kick.", "On four k-points, r²SCAN's highest potential energy after the kick of 14.3 eV moves by +1.1 eV (10%), so the thresholds may depend on the k-points and the cell's size. "]}}, {"direction": "random direction 3, along [−0.03 −1 −0.16], 44° from pointing at a bonded neighbour", "unit_vector": [-0.051, -0.919, -0.392], "for_any_lasting_damage_eV": 16.4, "for_a_vacancy_and_an_interstitial_eV": 16.4, "doubts": ["Some of these results are doubtful; see the notes after them."], "notes_on_the_results": {"doubts": ["At 15.7 eV the total energy drifted by -0.8 eV, or 5% of the kick.", "At 17.2 eV the total energy drifted by -1.1 eV, or 6% of the kick.", "On four k-points, r²SCAN's highest potential energy after the kick of 17.2 eV moves by +1.2 eV (9%), so the thresholds may depend on the k-points and the cell's size. "]}}, {"direction": "random direction 4, along [1 −0.3 −0.75], 42° from pointing at a bonded neighbour", "unit_vector": [0.661, -0.114, -0.741], "for_any_lasting_damage_eV": 23.7, "for_a_vacancy_and_an_interstitial_eV": 23.7, "doubts": ["Some of these results are doubtful; see the notes after them."], "notes_on_the_results": {"doubts": ["At 22.6 eV the total energy drifted by -1.3 eV, or 6% of the kick.", "At 24.8 eV the total energy drifted by -1.6 eV, or 7% of the kick.", "On four k-points, r²SCAN's highest potential energy after the kick of 24.8 eV moves by +1.0 eV (6%), so the thresholds may depend on the k-points and the cell's size."]}}, {"direction": "random direction 5, along [0.39 −1 −0.17], 62° from pointing at a bonded neighbour", "unit_vector": [0.53, -0.772, -0.35], "for_any_lasting_damage_eV": 13.7, "for_a_vacancy_and_an_interstitial_eV": 13.7, "doubts": ["Some of these results are doubtful; see the notes after them."], "notes_on_the_results": {"doubts": ["At 14.3 eV the total energy drifted by -0.7 eV, or 5% of the kick.", "On four k-points, r²SCAN's highest potential energy after the kick of 14.3 eV moves by +1.2 eV (11%), so the thresholds may depend on the k-points and the cell's size. "]}}, {"direction": "random direction 6, along [0.08 1 0.03], 40° from pointing at a bonded neighbour", "unit_vector": [0.143, 0.986, 0.088], "for_any_lasting_damage_eV": 16.4, "for_a_vacancy_and_an_interstitial_eV": 16.4, "doubts": ["Some of these results are doubtful; see the notes after them."], "notes_on_the_results": {"doubts": ["At 15.7 eV the total energy drifted by -0.8 eV, or 5% of the kick.", "At 17.2 eV the total energy drifted by -1.0 eV, or 6% of the kick.", "On four k-points, r²SCAN's highest potential energy after the kick of 17.2 eV moves by +1.2 eV (9%), so the thresholds may depend on the k-points and the cell's size. "]}}], "structures": {"about": "Lengths are in Å, positions are Cartesian, and atoms are counted from 0.", "primitive_cell": {"symbols": ["In", "In", "Ga", "Ga", "Zn", "Zn", "O", "O", "O", "O", "O", "O", "O", "O"], "cell": [[5.7629, 0.0, 0.0012], [0.0, 3.3002, 0.0], [-2.0026, 0.0, 8.5986]], "positions": [[1.8802, 1.6501, 4.2999], [4.7616, 0.0, 4.3005], [-0.0501, 1.6501, 7.3654], [3.8104, 1.6501, 1.2344], [2.8194, 0.0, 7.2937], [0.9409, 0.0, 1.3061], [1.958, 1.6501, 0.9223], [1.8024, 1.6501, 7.6775], [3.8109, 1.6501, 3.1772], [-0.0506, 1.6501, 5.4226], [4.7297, 0.0, 1.0303], [-0.9694, 0.0, 7.5695], [0.902, 0.0, 3.2909], [2.8583, 0.0, 5.3089]]}, "struck_atom_of_the_primitive_cell": 6, "supercell_in_primitive_vectors": [[-2, -1, -1], [1, -2, -1], [1, -3, 1]], "struck_atom_of_the_supercell": {"number": 6, "starts_at": [-1.802, -8.25, -7.673]}}, "run_times": ["a leg of a r²SCAN trajectory in VASP, 243 runs (182 atoms): 794 to 10,138 s each on 32 vCPUs (AMD EPYC, Intel Xeon).", "r²SCAN relaxation after a trajectory, in VASP, 15 runs (182 atoms): 1,521 to 3,900 s each on 32 vCPUs (AMD EPYC, Intel Xeon)."]}